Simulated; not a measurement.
{"formula": "Sc3Ge2", "space_group": "P4/mbm", "property": "electric field gradients and quadrupole couplings", "method": {"name": "r²SCAN", "program": "dft", "known_error": "In our tests on 74 crystals, 83 quadrupole couplings of various elements lay typically 10% from the measured ones, and within 25% four times in five, though small ones can be far off."}, "notes": ["The gradients are for atoms at rest. Vzz is the tensor's principal value of largest size. A coupling is the size of eQVzz/h, for the isotope's tabulated quadrupole moment Q (Stone, IAEA, INDC(NDS)-0833, 2021). A site's number counts its element's sites in the structure's order."], "caution": "Some of these results are doubtful; see the notes after them.", "structure": {"cell": {"a": 7.094, "c": 3.977}, "sites": [["Sc", "2a", 0, 0, 0], ["Sc", "4h", 0.1717, 0.6717, 0.5], ["Ge", "4g", 0.3705, 0.8705, 0]], "relaxed_in": "r²SCAN", "starting_structure": "a calculated one from the Alexandria database"}, "values": {"sites": {"Sc1": {"Vzz_1e21_V_per_m2": 1.81, "asymmetry": 0.0, "Vzz_axis": "along c", "isotope": "45Sc", "quadrupole_coupling_size_MHz": 9.6, "highest_NQR_line_MHz": 2.06}, "Sc2": {"Vzz_1e21_V_per_m2": -0.7, "asymmetry": 0.58, "Vzz_axis": "along c", "isotope": "45Sc", "quadrupole_coupling_size_MHz": 3.75, "highest_NQR_line_MHz": 0.775}, "Ge": {"Vzz_1e21_V_per_m2": 9.66, "asymmetry": 0.25, "isotope": "73Ge", "quadrupole_coupling_size_MHz": 45.8, "highest_NQR_line_MHz": 7.6}}}, "ground_state": {"method": "r²SCAN", "program": "dft", "energy_above_hull_meV_per_atom": 84, "magnetic_order": "none"}, "notes_on_the_results": {"notes": ["At Ge, a coarser mesh of k-points may change the gradient by up to a quarter, or by 0.04 × 10²¹ V/m² where it is small."]}, "run_times": {"this_property": ["r²SCAN single point with electric field gradients, 2 runs (10 atoms): 9 s (980 k-points) and 19 s (1,920 k-points) on 16 vCPUs (AMD EPYC)."]}}